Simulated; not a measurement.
{"formula": "C4H14N12O2", "space_group": "P2_1/c", "property": "orbital make-up of the electronic states", "method": {"name": "r²SCAN+rVV10, with Löwdin's projections of the states", "program": "our DFT code", "known_error": "In our tests on 61 crystals, our DFT code and VASP agreed within 0.05 eV on a centre and 1 point on a share nine times in ten, but another choice of orbitals often changes a share by 10 to 60% of itself, and typically moves a centre by 0.1 eV, or by 0.3 for an early metal's d and 0.7 for a metal's p."}, "notes": ["Our DFT code projects the states on free atoms' orbitals, made orthogonal by Löwdin's method, and our own script averages over energy, so counts and shares are approximate.", "A shell's centre is the mean energy of the middle 80% of its filled states, over all its element's atoms, and its marks are the means around their 10% and 90% points. Its count includes its share of the bonds, so a formally empty shell has one too.", "Energies are from the valence-band top, and states are counted down to −12 eV. A shell may have gaps between its marks, so its centre is a mean and needn't be a level. Weight in a distant band can pull a mark far out, and the centre too.", "The shares of the highest filled and the lowest empty state are means over any states that are degenerate with them. Those within 0.3 eV can differ, since a flatter band nearby can outweigh that state.", "The rest of the states lies in shells that aren't named, such as most elements' outer s, or in no orbital, as between the atoms.", "The remaining notes are on the crystal's structure and ground state.", "In a crystal of molecules, the gap in r²SCAN+rVV10 was typically 35 to 45% narrower than by G₀W₀ in our tests."], "caution": "Some of these results are doubtful; see the notes after them.", "structure": {"cell": {"a": 5.077, "b": 8.228, "c": 12.266, "beta": 99.88}, "sites": [["C", "4e", 0.0285, 0.1871, 0.4199], ["C", "4e", 0.3826, 0.0357, 0.4679], ["H", "4e", 0.1532, 0.5837, 0.3119], ["H", "4e", 0.1823, 0.6517, 0.4991], ["H", "4e", 0.2223, 0.1409, 0.6665], ["H", "4e", 0.3081, 0.6342, 0.7289], ["H", "4e", 0.3939, 0.0272, 0.8667], ["H", "4e", 0.4224, 0.2138, 0.1267], ["H", "4e", 0.4525, 0.7041, 0.1847], ["O", "4e", 0.2947, 0.5734, 0.377], ["N", "4e", 0.0574, 0.097, 0.3327], ["N", "4e", 0.1611, 0.7026, 0.5735], ["N", "4e", 0.2261, 0.1522, 0.5069], ["N", "4e", 0.2414, 0.2276, 0.6093], ["N", "4e", 0.2831, 0.0021, 0.3642], ["N", "4e", 0.3746, 0.6842, 0.662]], "relaxed_in": "r²SCAN+rVV10", "starting_structure": "a measured one from the Crystallography Open Database"}, "values": {"filled_shells": {"C 2p": {"electrons_per_atom": 2.0, "centre_eV": -6.42, "lower_mark_eV": -10.5, "upper_mark_eV": -1.7}, "H 1s": {"electrons_per_atom": 0.4, "centre_eV": -7.66, "lower_mark_eV": -9.9, "upper_mark_eV": -3.4}, "O 2p": {"electrons_per_atom": 5.0, "centre_eV": -4.39, "lower_mark_eV": -8.1, "upper_mark_eV": -1.9}, "N 2p": {"electrons_per_atom": 3.6, "centre_eV": -5.33, "lower_mark_eV": -10.0, "upper_mark_eV": -1.2}}, "shares_within_0.3_eV_of_the_valence_band_top_percent": {"N 2p": 81, "C 2p": 14, "H 1s": 3, "the rest": 2}, "shares_within_0.3_eV_of_the_conduction_band_bottom_percent": {"N 2p": 64, "C 2p": 30, "H 1s": 2, "the rest": 4}, "shares_of_the_highest_filled_state_percent": {"N 2p": 81, "C 2p": 14, "H 1s": 3, "the rest": 2}, "shares_of_the_lowest_empty_state_percent": {"N 2p": 61, "C 2p": 32, "H 1s": 2, "the rest": 4}}, "ground_state": {"method": "r²SCAN+rVV10", "program": "our DFT code", "energy_above_hull_meV_per_atom": 245, "magnetic_order": "none"}, "notes_on_the_results": {"notes": ["What a shell has below the lowest energy that is counted, as in the 2s bands of N, O and F, is left out, so its count can be short. That limit may run through a band here, so the marks and centres of C 2p may depend on it.", "The remaining notes are on the crystal's structure and ground state.", "Its volume ends 6% smaller than in the measured structure from which it began. The calculation leaves out thermal and zero-point expansion."]}, "run_times": {"this_property": ["Our DFT code, r²SCAN+rVV10 single point with density of states (64 atoms, 45 k-points, 385-point k-mesh for the density of states): 71 s on 16 vCPUs (AMD EPYC)."]}}